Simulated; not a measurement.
{"formula": "Ba2Ho(BO3)2Cl", "space_group": "P2_1/m", "property": "point defect", "of": {"defect": "O on Cl's site"}, "method": {"name": "r²SCAN supercell at one k-point, searched from several starting structures in PBEsol, corrected for its size, and set against HSE06's band edges", "program": "VASP 6.6.1, with our DFT code for the band edges and the permittivity, and pydefect 0.10.1 for the correction"}, "notes": ["Charges from +1 to −1 were calculated, in a supercell of 96 atoms whose images lie 12.4 Å apart. There, at one mean-value k-point, away from Γ, VASP relaxed nine defect structures with PBEsol, and then, with r²SCAN, the best at each charge that the defect held. A relaxation stops, often at its first step in the second functional, once it is predicted to gain under 4 meV more in the first or 8 meV in the second, and that gain is counted. One that runs out of steps may have up to 50 meV left. The size correction (after Kumagai and Oba) uses a static permittivity of 9.4 to 12.7 by axis.", "Only the nearest neighbours are listed, so longer bonds may be left out.", "The remaining notes are on the crystal's structure and ground state.", "Ho is calculated as trivalent, with its 4f electrons held in the core, so their moment and levels are left out. Its PAW file is pslibrary's, regenerated with an added f projector that was set by agreement with VASP.", "The gap in r²SCAN is usually too narrow, but the 4f levels that are left out, above all Pr's and Tb's, can really lie inside a wide gap, and make the real one narrower still."], "caution": "Some of these results are doubtful; see the notes after them.", "structure": {"cell": {"a": 6.412, "b": 5.297, "c": 11.283, "beta": 96.17}, "sites": [["Ba", "2e", 0.0915, 0.25, 0.205], ["Ba", "2e", 0.3433, 0.25, 0.5757], ["Ho", "2e", 0.3484, 0.25, 0.9138], ["B", "2e", 0.6232, 0.25, 0.2733], ["B", "2e", 0.7898, 0.25, 0.9278], ["O", "2e", 0.4761, 0.25, 0.3531], ["O", "2e", 0.9938, 0.25, 0.9075], ["O", "4f", 0.2921, 0.5272, 0.764], ["O", "4f", 0.3255, 0.5303, 0.0649], ["Cl", "2e", 0.8513, 0.25, 0.5869]], "relaxed_in": "r²SCAN", "starting_structure": "a measured one from the Crystallography Open Database"}, "values": {"stable_charges": null, "transition_levels": null, "formation_energy_with_fermi_level_at_valence_band_top_eV": null, "formation_energy_with_fermi_level_in_mid_gap_eV": null}, "ground_state": {"method": "r²SCAN", "program": "our DFT code", "energy_above_hull_meV_per_atom": 0, "magnetic_order_without_4f_moments": "none"}, "notes_on_the_results": {"notes": ["The band edges are HSE06's, by our DFT code, 5.8 eV apart. Aligned by the mean electrostatic potential, HSE06's valence-band top lies 0.81 eV below r²SCAN's, and its conduction-band bottom 0.29 eV above r²SCAN's, whose gap is 4.72 eV with the supercell's settings. The 4f electrons of Ho are held in the core, so any band edge, level or trapping that they would bring is left out. Unless it is said below, a deep level stays put while those edges move, so its depth changes by that edge's shift.", "The defect's levels aren't settled, since at a charge of +1 and 0 a run didn't finish or didn't settle.", "The study goes on without counting those runs of the defect, so none of the numbers below is settled. That leaves no calculated state at a charge of +1, though one there may be stable. It may lie far lower, so any formation energy below may be far too high, and any charge beyond those that were calculated is a guess. As the Fermi level rises through the gap, the defect's charge goes from 0 to −1. (0/−1) lies 1.88 eV above the valence-band top and 3.94 eV below the conduction-band bottom. A missing state could only deepen the acceptor level.", "At a charge of −1, it has 4 Ba at 2.53 to 2.86 Å, 4 O at 3.13 to 3.74 Å and 1 B at 3.70 Å, where Cl had 6 Ba at 3.17 to 3.53 Å, 6 O at 3.37 to 3.63 Å and 1 B at 3.68 Å (of which 2 Ba are now 3.99 to 4.21 Å away and 2 O are now 3.94 to 3.97 Å away), and lies 0.7 Å off the site, and one Ba atom has moved 0.8 Å towards the defect's site. At a charge of 0, with one unpaired electron and 88% of the atoms' spin on one O, it has 4 O at 2.68 to 3.65 Å, 3 Ba at 2.78 Å and 1 B at 3.86 Å, where Cl had 6 Ba at 3.17 to 3.53 Å, 6 O at 3.37 to 3.63 Å and 1 B at 3.68 Å (of which 3 Ba are now 3.71 to 4.12 Å away and 2 O are now 3.78 to 4.14 Å away), and lies 0.9 Å off the site.", "Formation energy, not settled: 0.97 eV with the Fermi level in mid-gap (2.00 eV at the valence-band top and −1.94 eV at the conduction-band bottom), under the conditions of growth that favour the defect most, with chemical potentials, counted from the elements at 0 K, of −1.10 eV for O and −1.90 eV for Cl, in equilibrium with O₂ gas at 1000 K and 1 bar, solid Ba₃Ho(BO₃)₃ from the Materials Project and solid Ho₂O₃ from the Materials Project. Under the conditions that favour it least, it costs 2.00 eV more. Where the energy is below zero, the defect would form until it had moved the Fermi level.", "At a charge of 0 the defect can capture an electron from the conduction-band bottom, which frees 3.94 eV. Its luminescence isn't settled, since its levels aren't, so these numbers are only for information. The atoms then move, by 10.9 amu^½ Å in mass-weighted distance, and give 1.68 eV to phonons, so the emission peaks at 2.26 eV. Of that relaxation, 0.40 eV is the correction for the cell's size, mostly for the ions' polarisation beyond it. The motion and its forces are only those within the cell. By the forces that set off that motion, the phonons' mean energy is 31 meV, and so the Huang–Rhys factor is 54. That makes the band 0.54 eV wide at half its height in the cold, and 0.73 eV at 300 K. The two states' parabolas cross 0.76 eV up, which is the classical barrier to capture without light. Any error in HSE06's gap passes into these energies.", "At a charge of +1 and 0 at least one starting structure didn't settle, or rearranged the whole cell, and is left out."], "on_the_method": {"known_error": "This sort of defect wasn't checked systematically, but donors' levels deeper than 0.1 eV were 0.4 eV from measured ones on average, and anion vacancies' 0.6 eV; formation energies were 0.5 eV off for Schottky and Frenkel pairs, nearly all in halides, and a like calculation of neutral oxygen vacancies was 0.8 eV off."}}, "run_times": {"this_property": ["Our DFT code, r²SCAN single point (24 atoms, 24 k-points): 29 s on 4 vCPUs (Intel Xeon).", "Our DFT code, HSE06 single point with band energies (24 atoms, 18 k-points, bands at 1 k-point): 70 s on 16 vCPUs (AMD EPYC).", "Our DFT code, r²SCAN single point with band energies (24 atoms, 64 k-points, bands at 4 k-points): 10 s on 16 vCPUs (AMD EPYC).", "Our DFT code, r²SCAN DFPT Γ-point phonons, permittivity and Born charges with their ground state (24 atoms, 24 k-points): 9.2 min on 16 vCPUs (AMD EPYC).", "pydefect, finite-size charge corrections, 7 runs: 2 to 3 s each on 4 vCPUs (AMD EPYC), summing to 17 s.", "Its runs, timed or not, include those on the perfect crystal, and any on an element, but not those behind its hull of competing phases."]}}